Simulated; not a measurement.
{"formula": "CdThMo3O12", "space_group": "P6_3/m", "property": "phonon spectrum", "method": {"name": "harmonic phonons by finite displacements in r²SCAN", "program": "The DFT code for the forces and phonopy 4.13 for the interpolation, with our own scripts for the force constants and sums", "known_error": "In our tests of r²SCAN on insulators without moments, the highest optical frequency at Γ, without any longitudinal shift, was typically 1.3% from the measured one (91 crystals) and the entropy at 298 K 1.2% (62), with nine in ten within about 6 and 4%, but one soft polar mode was 30% too low."}, "notes": ["The force constants are from frozen waves at 4 distinct wavevectors, on a superlattice that is at least 12 Å across.", "The LO–TO splitting is from Born charges and ε∞ found by perturbation theory with r²SCAN.", "The sums over the modes are given whether or not the crystal survives to each temperature, and leave out anharmonicity and thermal expansion.", "An instability between the calculated wavevectors could be missed, as could a weak one to a uniform strain.", "The Debye temperature is that of a Debye spectrum with the same mean frequency, and can lie far from the usual one, which rests on the sound waves.", "The dispersion's lines are in the reciprocal axes of the conventional cell, and run from Γ up to the wave that doubles the primitive cell. A point with * is interpolated, which is least sure for the lowest branches, and can make a real mode imaginary. At ζ = 0 the longitudinal modes have their shift for that direction. Only the lowest and the highest modes are listed, and … stands for the rest.", "The vibrations are calculated without spin–orbit coupling, which can shift them with such heavy atoms.", "The remaining notes are on the crystal's structure and ground state.", "In a wide-gap oxide of Ti, V, Nb, Ta, Mo or W, the gap in r²SCAN is typically 0 to 15% below the measured edge of absorption, by our tests."], "values": {"has_imaginary_modes": false, "highest_frequency_cm-1": 991, "optical_frequencies_at_gamma_cm-1": [64, 64, 69, 69, 69, 78, 78, 80, 88, 88, 89, 98, 98, 113, 120, 120, 121, 121, 124, 124, 128, 138, 138, 144, 147, 149, 149, 163, 166, 169, 169, 169, 173, 173, 178, 188, 200, 200, 218, 218, 229, 232, 232, 234, 243, 287, 287, 296, 296, 303, 303, 305, 315, 315, 321, 321, 322, 324, 324, 328, 328, 329, 345, 345, 345, 352, 360, 363, 363, 364, 364, 368, 368, 368, 402, 746, 746, 765, 765, 803, 808, 815, 815, 823, 823, 837, 842, 842, 845, 845, 848, 907, 938, 944, 944, 946, 946, 982, 983], "frequencies_at_zone_boundary_cm-1": {"M": [37, 40, 45, 47, 55, 56, 61, 65, 68, 72, 75, 83, 83, 87, 93, 106, 107, 110, 120, 121, 124, 124, 131, 134, 142, 142, 143, 149, 153, 159, 159, 169, 169, 179, 180, 186, 192, 199, 199, 206, 207, 210, 213, 216, 216, 229, 229, 244, 287, 291, 291, 295, 302, 304, 305, 312, 316, 317, 322, 324, 327, 332, 334, 337, 338, 339, 348, 348, 353, 356, 358, 358, 360, 365, 367, 371, 376, 400, 741, 753, 766, 787, 809, 813, 816, 816, 822, 822, 825, 841, 844, 846, 851, 907, 931, 935, 941, 943, 947, 966, 984, 984], "A": [57, 57, 57, 57, 76, 76, 76, 76, 76, 76, 86, 86, 86, 86, 103, 103, 113, 113, 122, 122, 122, 122, 131, 131, 131, 131, 156, 156, 156, 156, 156, 156, 163, 163, 184, 184, 189, 189, 189, 189, 201, 201, 220, 220, 220, 220, 259, 259, 293, 293, 293, 293, 299, 299, 305, 305, 305, 305, 328, 328, 330, 330, 330, 330, 340, 340, 349, 349, 349, 349, 356, 356, 368, 368, 368, 368, 396, 396, 754, 754, 754, 754, 810, 810, 810, 810, 815, 815, 853, 853, 853, 853, 856, 856, 945, 945, 945, 945, 949, 949, 990, 990], "L": [57, 57, 62, 62, 67, 67, 70, 70, 80, 80, 88, 88, 98, 98, 103, 103, 108, 108, 121, 121, 125, 125, 132, 132, 136, 136, 148, 148, 150, 150, 161, 161, 166, 166, 173, 173, 190, 190, 201, 201, 209, 209, 218, 218, 223, 223, 235, 235, 290, 290, 296, 296, 304, 304, 310, 310, 312, 312, 318, 318, 323, 323, 326, 326, 344, 344, 348, 348, 352, 352, 360, 360, 365, 365, 376, 376, 387, 387, 753, 753, 765, 765, 808, 808, 812, 812, 818, 818, 846, 846, 848, 848, 859, 859, 943, 943, 946, 946, 949, 949, 991, 991]}, "dispersion_cm-1": {"(ζ, 0, 0)": {"ζ = 0": [0, 0, 0, 64, 64, 69, 69, 69, 78, 78, 80, 88, 88, 89, 98, 98, 113, 120, 120, 121, 121, 124, 128, 131, "…", 944, 944, 946, 969, 982, 983], "ζ = 1/4*": [22, 24, 34, 53, 59, 62, 64, 72, 73, 75, 80, 83, 84, 84, 100, "…", 943, 946, 968, 983, 984], "ζ = 1/2": [37, 40, 45, 47, 55, 56, 61, 65, 68, 72, 75, 83, 83, 87, 93, "…", 943, 947, 966, 984, 984]}, "(ζ, ζ, 0)": {"ζ = 0": [0, 0, 0, 64, 64, 69, 69, 69, 78, 78, 80, 88, 88, 89, 98, 98, 113, 120, 120, 121, 121, 124, 128, 131, "…", 944, 944, 946, 969, 982, 983], "ζ = 1/3*": [27, 42, 48, 48, 54, 54, 68, 69, 69, 75, 75, 80, 81, 81, 88, 106, 108, 108, 116, 120, 131, 131, "…", 933, 933, 944, 944, 944, 966, 984, 984], "ζ = 1/2": [37, 40, 45, 47, 55, 56, 61, 65, 68, 72, 75, 83, 83, 87, 93, "…", 943, 947, 966, 984, 984]}, "(0, 0, ζ)": {"ζ = 0": [0, 0, 0, 64, 64, 69, 69, 69, 78, 78, 80, 88, 88, 89, 98, 98, 113, 120, 120, 121, 121, 124, 124, 138, 138, 144, "…", 944, 944, 946, 946, 965, 982, 983], "ζ = 1/4*": [31, 31, 57, 62, 62, 68, 70, 70, 76, 76, 91, 95, 95, 96, 96, 100, 105, 116, 116, 119, 119, 131, 131, 133, 133, "…", 944, 944, 946, 946, 957, 986, 988], "ζ = 1/2": [57, 57, 57, 57, 76, 76, 76, 76, 76, 76, 86, 86, 86, 86, 103, 103, 113, 113, 122, 122, 122, 122, 131, 131, 131, 131, 156, 156, 156, 156, 156, 156, 163, 163, 184, 184, 189, 189, 189, 189, 201, 201, 220, 220, 220, 220, "…", 853, 853, 853, 853, 856, 856, 945, 945, 945, 945, 949, 949, 990, 990]}}, "density_of_states": {"bin_width_cm-1": 50, "percent_of_modes": [2, 13, 13, 11, 9, 4, 15, 10, 0, 0, 0, 0, 0, 0, 1, 3, 9, 2, 5, 3]}, "mean_frequency_cm-1": 366, "mean_frequency_by_element_cm-1": {"Cd": 121, "Th": 115, "Mo": 299, "O": 423}, "debye_temperature_of_the_mean_frequency_K": 701, "widest_gap_cm-1": 338, "branch_groups": [{"branches": 48, "range_cm-1": [0, 259], "kinetic_energy_percent": {"O": 51, "Mo": 25, "Cd": 12, "Th": 12}}, {"branches": 30, "range_cm-1": [283, 403], "kinetic_energy_percent": {"O": 91}}, {"branches": 4, "range_cm-1": [741, 793], "kinetic_energy_percent": {"O": 78, "Mo": 22}}, {"branches": 12, "range_cm-1": [803, 907], "kinetic_energy_percent": {"O": 79, "Mo": 20}}, {"branches": 6, "range_cm-1": [926, 969], "kinetic_energy_percent": {"O": 97}}, {"branches": 2, "range_cm-1": [982, 991], "kinetic_energy_percent": {"O": 87, "Mo": 13}}], "zero_point_energy_meV_per_atom": 68.0, "vibrational_free_energy_meV_per_atom": {"50 K": 68, "100 K": 65, "200 K": 53, "298 K": 33, "600 K": -65, "1000 K": -248}, "vibrational_entropy_J_per_K_mol_atoms": {"50 K": 2.4, "100 K": 7.3, "200 K": 16.2, "298 K": 23.1, "600 K": 37.8, "1000 K": 49.8}, "isochoric_heat_capacity_J_per_K_mol_atoms": {"50 K": 4.5, "100 K": 9.9, "200 K": 15.8, "298 K": 18.8, "600 K": 22.7, "1000 K": 24.1}, "isochoric_specific_heat_at_298_K_J_per_g_K": 0.389, "mean_on_site_force_constant_N_per_m": {"Cd": 125, "Th": 240, "Mo": 967, "O": 250}, "rms_displacement_along_one_axis_at_298_K_Å": {"Cd": 0.096, "Th": 0.076, "Mo": 0.083, "O": 0.124}, "rms_displacement_along_one_axis_at_0_K_Å": {"Cd": 0.04, "Th": 0.029, "Mo": 0.036, "O": 0.066}, "rms_displacement_by_axis_at_298_K_Å": {"Cd": {"c": 0.075, "perpendicular to c": 0.105}, "Th": {"c": 0.07, "perpendicular to c": 0.079}, "Mo": {"c": 0.084, "perpendicular to c": 0.083}, "O": {"c": 0.127, "perpendicular to c": 0.123}}}, "structure": {"cell": {"a": 9.832, "c": 6.359}, "sites": [["Cd", "2b", 0, 0, 0], ["Th", "2c", "1/3", "2/3", 0.25], ["Mo", "6h", 0.3879, 0.0973, 0.25], ["O", "6h", 0.0487, 0.4887, 0.25], ["O", "6h", 0.1783, 0.0176, 0.25], ["O", "12i", 0.2152, 0.7478, 0.5255]], "relaxed_in": "r²SCAN", "starting_structure": "a measured one from the Crystallography Open Database"}, "ground_state": {"method": "r²SCAN", "program": "dft", "energy_above_hull_meV_per_atom": 0, "magnetic_order": "none"}, "notes_on_the_results": {"notes": ["The optical frequencies at Γ are without the shift of the longitudinal modes, which takes none above the highest.", "The zone's boundary is listed only where a wave doubles the cell. The softest mode there has 54% of its kinetic energy on O, 26% on Mo and 12% on Th. O moves furthest."]}, "run_times": {"this_property": ["r²SCAN single point (34 atoms, 48 k-points): 45 s on 4 vCPUs (AMD EPYC).", "r²SCAN single point, 89 runs: from 22 s (34 atoms, 48 k-points) to 81 s (68 atoms, 24 k-points) on 16 vCPUs, summing to 72 min.", "r²SCAN DFPT permittivity and Born charges with their ground state (34 atoms, 36 k-points, further k-points of its own for the field's response): 19 s on 16 vCPUs (AMD EPYC).", "phonopy, phonon spectrum and thermal properties from given force constants (34 atoms): 9 s on 4 vCPUs (AMD EPYC).", "phonopy, phonon density of states from given force constants (34 atoms): 5 s on 4 vCPUs (AMD EPYC).", "phonopy, phonon dispersion from given force constants (34 atoms): 2 s on 4 vCPUs (AMD EPYC).", "Together these used 19 vCPU-hours."]}}